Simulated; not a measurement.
{"formula": "Bi3Mn4O12(NO3)", "space_group": "P312", "property": "surface energy and band edges", "of": {"face": "(0 0 0 1)", "terminations": ["O3N, with Bi at 1.87 Å beneath it as cut", "Bi, with 3 O at 1.12 Å beneath it as cut"]}, "method": {"name": "r²SCAN+U+rVV10 (U = 1.7 eV on Mn) on a slab", "program": "dft"}, "notes": ["The cut breaks no bond between nearest neighbours.", "The slab's two sides differ, so its energy and stress are their means, and any pair of numbers is in the order of the terminations.", "With a U, the d or f electrons at a face may have several states, and no other was sought.", "The slab is bare and stoichiometric. A learned potential (PET-OMat) chose its cut.", "The values leave out spin–orbit coupling.", "The remaining notes are on the crystal's structure and ground state.", "In our tests on oxides, the gap in r²SCAN with a U missed measured ones by 0.5 eV on average, and was about as often too wide as too narrow.", "With spin–orbit coupling a gap in r²SCAN+U+rVV10 is usually too narrow, so it needn't be nearer the real one than the gap without.", "r²SCAN+U+rVV10 can choose the wrong magnetic order, or give one to a crystal that really has none."], "caution": "Some of these results are doubtful; see the notes after them.", "structure": {"cell": {"a": 4.961, "c": 13.038}, "sites": [["Bi", "1a", 0, 0, 0], ["Bi", "2g", 0, 0, 0.3565], ["Mn", "2h", "1/3", "2/3", 0.1862], ["Mn", "2i", "2/3", "1/3", 0.1866], ["N", "1d", "1/3", "2/3", 0.5], ["O", "3k", 0.4792, 0.5208, 0.5], ["O", "6l", 0.0008, 0.3634, 0.7297], ["O", "6l", 0.3763, 0.0003, 0.1093]], "relaxed_in": "r²SCAN+U+rVV10 (U = 1.7 eV on Mn)", "starting_structure": "a calculated one from the Materials Project", "slab": {"atoms": 92, "thickness_A": 26.1, "surface_cell": {"a": 4.96, "b": 8.6, "gamma": 90.0}}}, "values": {"mean_surface_energy_J_per_m2": null, "ionisation_energy_eV": null, "electron_affinity_eV": null}, "ground_state": {"method": "r²SCAN+U+rVV10", "program": "dft", "energy_above_hull_meV_per_atom": 0, "magnetic_order": "antiferromagnetic"}, "notes_on_the_results": {"notes": ["As cut, the slab has an electric field inside, from a polar cut or from charge that passes between its sides, and it wasn't relaxed. Another termination of this face needn't have one. Such a field tilts a slab's levels, and makes its energy depend on its thickness. So its figures are unreliable, and none is given as a value.", "The remaining notes are on the crystal's structure and ground state.", "The crystal's relaxation began in space group P3 with 23 atoms in the primitive cell, and ended within 0.03 Å of the higher symmetry of space group P312.", "The ground state's band edges weren't searched for again with spin–orbit coupling, so its gap with that may be too wide."], "on_the_method": {"known_error": "None applies, since it gives no value."}}, "run_times": {"this_property": ["The learned potential PET-OMat, first guess at the structure, which DFT may not use (46 atoms): 18 s on 4 vCPUs (AMD EPYC).", "The learned potential PET-OMat, screening and relaxations of candidate slabs, 2 runs: 6.5 min (at most 96 atoms, 3 faces) and 15 min (at most 200 atoms, 7 faces) on 16 vCPUs (AMD EPYC).", "r²SCAN+U+rVV10 single point, 6 runs (spin-polarised): from 30 s (46 atoms, 30 k-points) to 11 min (92 atoms, 77 k-points, cell with vacuum) on 16 vCPUs (AMD EPYC), summing to 30 min.", "r²SCAN+U+rVV10 single point with band energies (46 atoms, 20 k-points, bands at 1 k-point, spin-polarised): 24 s on 16 vCPUs (AMD EPYC).", "HSE06 single point with band energies (46 atoms, 20 k-points, bands at 1 k-point, spin-polarised): 2.0 min on 32 vCPUs (AMD EPYC).", "Together these used 15 vCPU-hours.", "These runs were for 2 cuts of its faces together."]}}